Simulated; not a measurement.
{"material": "amorphous SiO₂/largely crystalline HfO₂ with an oxide layer of 50% Ga and 50% Ti", "family": "dipole layers between amorphous silica and largely crystalline hafnia", "design": {"dopant": "Ga", "codopant": "Ti", "share": 50}, "added_cations_1e14_per_cm2": {"Ga": 3.63, "Ti": 3.63}, "method": "Learned potentials made this structure. NEP89 quenched the two films, and PET-MAD relaxed them, and then, with every mass set to 25 u, melted the middle of the stack at 5000 K, held it at 3200 K for 4.5 ps, cooled it to 1400 K in 9 ps and then to 100 K, and relaxed it. r²SCAN at 500 eV (PAW, Γ point, dipole correction) then relaxed it for up to 12 steps, towards 0.12 eV/Å. Atoms tagged 0 stayed where the potentials put them, and those tagged 2 moved as one body. The undoped stacks' and crystalline oxides' values were calculated beforehand in the DFT code, with the same PAW files. A threshold shift is the vacuum step of a blank, which is the same stack with a layer of HfO₂, less this stack's.", "check_against_measurements": "This method missed its check: for six elements, differences between mean shifts were 0.32 V off, where 0.25 was allowed and predicting no change gives 0.44. That supports a large change's direction, and not its size. The other quantities are unchecked. No measured shift was compared for Ga. Measured with Ti alone, in other stacks: about +0.25 V for 1 nm of its oxide (Maeng et al., Applied Physics Letters 96, 082905, 2010).", "limits": "There is no silicon channel, gate metal or fixed charge, and the layer was put at the interface by hand. The potentials have no explicit long-range electrostatics. PET-MAD's energies favour large dipoles more than r²SCAN's do, so it probably exaggerates differences between layers. The slab's free faces can set its gap. The melt's height is fixed by an assumed volume for each oxide, which the added thickness mostly repeats.", "note": "This is one small glass. Its step scatters from glass to glass by 0.6 to 1.2 V, depending on the layer, so only the mean of many is a prediction. A state's shares are as the DFT code divides it among the atoms, and another division would give other shares.", "zero_of_the_shifts": "The blank only adds HfO₂ to HfO₂, which should shift nothing, yet its vacuum step lies 0.26 ± 0.05 V from that of the stack with no layer, for an unknown cause. So the zero of these shifts is unsure by about that much, and those from the blank were mostly more negative than the measured ones.", "threshold_shift_of_all_cells_V": {"mean": 0.102, "standard_error": 0.063, "cells": 127, "mean_from_the_stack_with_no_layer": 0.364}, "r2SCAN": {"vacuum_step_hafnia_less_silica_eV": -1.631, "slab_gap_eV": 3.703, "highest_filled_state_shares": {"O": 0.95, "Si": 0.03, "Hf": 0.0, "Ga": 0.01, "Ti": 0.01}, "lowest_empty_state_shares": {"O": 0.21, "Si": 0.0, "Hf": 0.05, "Ga": 0.01, "Ti": 0.73}, "threshold_shift_V": 0.402, "largest_force_left_eV_per_angstrom": 0.107, "dopants": {"Ga": {"effective_coordination_number": 4.38, "oxygen_bond_angstrom": 1.888, "share_of_its_oxygens_on_Si": 0.18, "share_of_its_oxygens_on_Hf": 0.82}, "Ti": {"effective_coordination_number": 4.37, "oxygen_bond_angstrom": 1.849, "share_of_its_oxygens_on_Si": 0.25, "share_of_its_oxygens_on_Hf": 0.69}}, "Si_O_Si_bridges": 44, "oxygens_on_one_Si": 8, "O_O_bonds": 0}, "structure_from_the_learned_potentials": {"cell_angstrom": [10.5, 10.5, 29.0], "elements": "O Si O O Si Si O O O O O Si O Si O Si O O Si O O O O Si Si O Si O Si O Si O O O Si Si O O Si O O O Si O Si O Si Si Si O O O Si Si O O O Si O O O O O O O Si O O O O O O O O O Hf Hf O O O O O O O O Hf O O O O O O O Hf O O O O O O Hf Hf O O O O Hf O Hf Hf O O O Hf Hf O O O O Hf O O O Hf O Hf O O O Hf Hf Hf O Hf O Hf O Hf Hf Hf Hf O O Hf Ga O O O O O O Ti O Ga O Ti O O Ti Ti Ga O Ga O O O", "tags": "1000001100100110001011011011110010101011100100010011000011100010000010102122111222221221122212122111122111111221111212211121222222222211112211111111111111111111111111", "positions_angstrom": [[8.329, 9.465, 9.696], [5.124, 1.172, 6.3], [5.323, 3.706, 8.638], [8.865, 1.651, 6.003], [7.66, 2.62, 6.522], [10.136, 1.412, 6.973], [5.662, 3.933, 13.206], [3.569, 1.069, 10.243], [8.237, 4.099, 6.27], [4.528, 6.225, 8.644], [8.178, 10.482, 17.772], [8.641, 9.618, 8.13], [7.549, 8.554, 5.279], [4.573, 2.686, 13.215], [3.335, 2.865, 12.16], [0.167, 6.698, 8.664], [8.772, 8.165, 7.428], [3.753, 8.69, 9.105], [3.007, 10.152, 9.519], [9.89, 0.076, 7.852], [9.775, 4.196, 10.263], [5.288, 1.304, 12.746], [0.75, 8.021, 7.868], [9.648, 7.448, 11.57], [1.445, 9.35, 12.092], [2.434, 0.303, 8.164], [7.202, 8.712, 10.591], [8.064, 7.816, 11.629], [2.944, 2.584, 10.606], [3.28, 4.007, 9.891], [5.025, 7.752, 8.689], [9.002, 6.321, 5.46], [6.267, 1.806, 10.351], [10.246, 2.674, 8.002], [7.2, 4.077, 13.777], [6.013, 2.256, 8.835], [1.894, 9.598, 10.567], [3.163, 4.462, 7.241], [10.313, 2.761, 9.654], [0.382, 3.572, 12.498], [6.159, 9.778, 11.223], [3.552, 1.296, 5.92], [1.809, 5.321, 6.939], [1.297, 9.271, 15.509], [9.44, 5.14, 6.488], [1.423, 5.681, 8.492], [2.34, 0.419, 6.554], [9.707, 4.479, 11.914], [8.935, 7.883, 5.82], [7.305, 10.165, 7.406], [2.407, 8.392, 12.96], [1.29, 0.362, 12.792], [4.047, 4.688, 8.633], [1.264, 8.144, 6.319], [5.156, 1.198, 7.938], [0.493, 4.634, 6.218], [6.258, 7.75, 9.721], [6.357, 0.832, 11.641], [9.607, 1.591, 10.527], [9.471, 5.82, 7.966], [0.996, 1.225, 6.149], [10.416, 8.448, 5.415], [9.914, 6.049, 12.317], [2.024, 6.709, 6.072], [6.22, 2.295, 5.81], [6.49, 9.203, 6.358], [7.465, 2.416, 8.126], [5.609, 8.139, 7.213], [10.21, 7.229, 10.08], [2.268, 9.375, 6.032], [1.362, 2.426, 10.246], [5.518, 10.246, 5.623], [4.361, 4.97, 23.671], [5.603, 4.869, 20.126], [6.845, 10.218, 21.904], [8.32, 3.219, 23.291], [9.662, 6.838, 19.451], [1.318, 1.895, 16.087], [10.318, 4.81, 15.746], [1.595, 3.216, 21.905], [4.363, 8.468, 23.668], [6.842, 3.22, 21.908], [9.568, 3.227, 21.703], [4.363, 1.468, 23.668], [2.959, 1.336, 19.873], [5.73, 4.97, 22.198], [4.321, 10.221, 21.711], [2.938, 8.24, 19.237], [0.267, 7.093, 17.813], [1.596, 6.715, 21.907], [1.921, 1.464, 23.718], [9.615, 1.471, 23.657], [8.355, 1.342, 19.868], [0.482, 4.966, 22.19], [0.443, 10.169, 18.027], [7.175, 8.47, 23.719], [1.92, 4.963, 23.72], [0.192, 8.502, 20.091], [3.948, 9.824, 14.869], [0.467, 3.107, 18.1], [1.625, 1.354, 18.299], [0.485, 8.465, 22.188], [4.317, 6.721, 21.713], [5.678, 1.628, 16.771], [2.981, 7.573, 16.336], [3.022, 4.973, 19.579], [6.862, 1.539, 18.482], [4.071, 2.509, 14.726], [0.639, 0.58, 14.847], [0.486, 1.465, 22.187], [7.176, 1.468, 23.718], [5.648, 6.662, 18.33], [5.352, 8.434, 20.16], [9.448, 10.144, 19.494], [4.098, 3.29, 19.568], [1.921, 8.467, 23.719], [5.636, 10.172, 18.451], [6.844, 6.718, 21.909], [1.598, 10.216, 21.902], [4.13, 6.592, 19.658], [7.458, 5.27, 14.856], [8.936, 7.89, 15.703], [9.614, 4.971, 23.664], [9.569, 3.112, 19.574], [9.616, 8.467, 23.659], [8.321, 6.717, 23.292], [4.316, 3.224, 21.713], [9.568, 6.72, 21.703], [7.174, 4.968, 23.721], [3.066, 3.215, 23.297], [8.322, 10.217, 23.289], [5.733, 1.468, 22.197], [9.571, 10.219, 21.703], [3.068, 10.215, 23.294], [8.213, 8.382, 19.353], [8.852, 5.974, 16.095], [5.557, 1.746, 19.982], [5.18, 10.28, 16.351], [3.067, 6.715, 23.297], [5.734, 8.469, 22.196], [3.991, 10.074, 19.591], [9.314, 0.092, 15.407], [10.276, 4.981, 20.035], [1.671, 8.496, 17.592], [1.11, 3.797, 16.434], [5.256, 3.983, 17.786], [7.436, 2.7, 14.641], [3.094, 10.295, 17.669], [7.793, 3.414, 18.557], [0.312, 1.412, 19.991], [2.794, 4.451, 16.16], [2.808, 8.494, 14.795], [8.252, 5.932, 18.044], [6.502, 8.329, 18.622], [6.877, 10.351, 15.036], [4.133, 3.305, 16.421], [3.233, 2.556, 17.812], [8.213, 4.132, 12.505], [8.078, 9.4, 16.182], [8.081, 1.107, 14.174], [6.647, 5.008, 18.517], [6.43, 8.639, 16.738], [0.105, 1.788, 12.062], [7.773, 0.847, 12.417], [10.453, 8.705, 12.192], [9.83, 1.645, 13.731]]}, "structure_after_r2SCAN": {"cell_angstrom": [10.5, 10.5, 29.0], "elements": "O Si O O Si Si O O O O O Si O Si O Si O O Si O O O O Si Si O Si O Si O Si O O O Si Si O O Si O O O Si O Si O Si Si Si O O O Si Si O O O Si O O O O O O O Si O O O O O O O O O Hf Hf O O O O O O O O Hf O O O O O O O Hf O O O O O O Hf Hf O O O O Hf O Hf Hf O O O Hf Hf O O O O Hf O O O Hf O Hf O O O Hf Hf Hf O Hf O Hf O Hf Hf Hf Hf O O Hf Ga O O O O O O Ti O Ga O Ti O O Ti Ti Ga O Ga O O O", "tags": "1000001100100110001011011011110010101011100100010011000011100010000010102122111222221221122212122111122111111221111212211121222222222211112211111111111111111111111111", "positions_angstrom": [[8.324, 9.45, 9.698], [5.124, 1.172, 6.3], [5.323, 3.706, 8.638], [8.865, 1.651, 6.003], [7.66, 2.62, 6.522], [10.136, 1.412, 6.973], [5.592, 3.803, 13.21], [3.535, 1.047, 10.251], [8.237, 4.099, 6.27], [4.528, 6.225, 8.644], [7.956, 10.092, 17.763], [8.641, 9.618, 8.13], [7.549, 8.554, 5.279], [4.485, 2.584, 13.2], [3.269, 2.837, 12.15], [0.167, 6.698, 8.664], [8.772, 8.165, 7.428], [3.753, 8.69, 9.105], [2.982, 10.136, 9.517], [9.89, 0.076, 7.852], [9.712, 4.134, 10.293], [5.184, 1.2, 12.706], [0.75, 8.021, 7.868], [9.59, 7.376, 11.567], [1.379, 9.271, 12.036], [2.434, 0.303, 8.164], [7.185, 8.684, 10.564], [8.014, 7.771, 11.614], [2.907, 2.574, 10.589], [3.29, 4.0, 9.894], [5.025, 7.752, 8.689], [9.002, 6.321, 5.46], [6.24, 1.786, 10.354], [10.246, 2.674, 8.002], [7.119, 3.917, 13.806], [6.013, 2.256, 8.835], [1.839, 9.566, 10.525], [3.163, 4.462, 7.241], [10.298, 2.726, 9.661], [0.273, 3.463, 12.552], [6.085, 9.727, 11.142], [3.552, 1.296, 5.92], [1.809, 5.321, 6.939], [1.074, 8.936, 15.449], [9.44, 5.14, 6.488], [1.423, 5.681, 8.492], [2.34, 0.419, 6.554], [9.623, 4.393, 11.94], [8.935, 7.883, 5.82], [7.305, 10.165, 7.406], [2.306, 8.244, 12.861], [1.218, 0.253, 12.787], [4.047, 4.688, 8.633], [1.264, 8.144, 6.319], [5.156, 1.198, 7.938], [0.493, 4.634, 6.218], [6.278, 7.704, 9.685], [6.271, 0.765, 11.607], [9.609, 1.527, 10.516], [9.471, 5.82, 7.966], [0.996, 1.225, 6.149], [10.416, 8.448, 5.415], [9.831, 5.972, 12.319], [2.024, 6.709, 6.072], [6.22, 2.295, 5.81], [6.49, 9.203, 6.358], [7.465, 2.416, 8.126], [5.609, 8.139, 7.213], [10.196, 7.184, 10.09], [2.268, 9.375, 6.032], [1.348, 2.446, 10.194], [5.518, 10.246, 5.623], [4.039, 4.473, 23.676], [5.327, 4.413, 20.122], [6.523, 9.722, 21.908], [7.998, 2.723, 23.295], [9.396, 6.369, 19.457], [1.15, 1.493, 16.089], [10.08, 4.404, 15.773], [1.273, 2.719, 21.909], [4.041, 7.971, 23.672], [6.52, 2.724, 21.912], [9.245, 2.731, 21.708], [4.041, 0.972, 23.673], [2.652, 0.838, 19.895], [5.408, 4.473, 22.202], [3.998, 9.724, 21.715], [2.667, 7.745, 19.169], [-0.029, 6.644, 17.766], [1.273, 6.219, 21.911], [1.599, 0.967, 23.723], [9.293, 0.975, 23.661], [8.054, 0.856, 19.91], [0.16, 4.47, 22.194], [0.19, 9.685, 18.029], [6.853, 7.974, 23.724], [1.598, 4.467, 23.724], [-0.104, 8.018, 20.103], [3.718, 9.526, 14.871], [0.151, 2.613, 18.094], [1.362, 0.878, 18.309], [0.163, 7.968, 22.192], [3.994, 6.225, 21.717], [5.416, 1.212, 16.812], [2.721, 7.184, 16.215], [2.746, 4.504, 19.612], [6.593, 1.075, 18.524], [3.958, 2.357, 14.694], [0.448, 0.263, 14.8], [0.163, 0.969, 22.191], [6.854, 0.972, 23.722], [5.382, 6.218, 18.298], [5.071, 7.952, 20.147], [9.187, 9.677, 19.496], [3.808, 2.824, 19.582], [1.599, 7.971, 23.723], [5.394, 9.678, 18.424], [6.522, 6.222, 21.913], [1.276, 9.72, 21.906], [3.858, 6.122, 19.65], [7.355, 5.086, 14.905], [8.843, 7.621, 15.715], [9.292, 4.475, 23.668], [9.275, 2.632, 19.587], [9.293, 7.971, 23.664], [7.999, 6.221, 23.296], [3.993, 2.728, 21.718], [9.246, 6.224, 21.707], [6.851, 4.472, 23.726], [2.744, 2.718, 23.302], [7.999, 9.721, 23.293], [5.41, 0.972, 22.201], [9.249, 9.723, 21.707], [2.745, 9.719, 23.299], [7.94, 7.93, 19.334], [8.752, 5.703, 16.183], [5.235, 1.227, 19.983], [5.022, 9.878, 16.3], [2.745, 6.218, 23.302], [5.411, 7.973, 22.201], [3.73, 9.608, 19.567], [9.115, -0.158, 15.39], [9.986, 4.498, 20.034], [1.43, 8.05, 17.511], [0.833, 3.367, 16.488], [4.964, 3.567, 17.807], [7.32, 2.507, 14.642], [2.812, 9.834, 17.683], [7.496, 2.962, 18.6], [0.012, 0.93, 19.989], [2.503, 4.069, 16.285], [2.586, 8.19, 14.716], [7.991, 5.504, 18.06], [6.242, 7.875, 18.569], [6.691, 10.08, 15.018], [3.849, 2.927, 16.457], [2.964, 2.096, 17.845], [8.14, 4.021, 12.544], [7.911, 9.086, 16.142], [7.911, 0.887, 14.187], [6.379, 4.571, 18.5], [6.277, 8.238, 16.668], [-0.014, 1.694, 12.112], [7.675, 0.715, 12.405], [10.374, 8.654, 12.179], [9.688, 1.426, 13.744]]}, "run_times": ["melt and quench of 2 cells with the learned potential PET-MAD, 64 runs (166 atoms): 3,446 to 5,649 s each on 4 vCPUs (AMD EPYC).", "r²SCAN relaxation, 128 runs (166 atoms): 92 to 744 s each on 16 vCPUs (AMD EPYC, Intel Xeon).", "HSE06 single point, 4 runs (166 atoms): 446 to 1,304 s each on 16 vCPUs (AMD EPYC, Intel Xeon)."]}